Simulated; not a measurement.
{"formula": "Sr4Ti3MoO12", "space_group": "C2/m", "property": "orbital make-up of the electronic states", "method": {"name": "r²SCAN+U (U = 1.4 eV on Ti and 2.7 eV on Mo), with Löwdin's projections of the states", "program": "our DFT code", "known_error": "In our tests on eleven compounds of Cr to Ni, VASP's U, which acts on other orbitals than our DFT code's, gave the d states 1 to 9 points more of the valence edge, in one made the lowest empty state another band's, and moved the d states' centre up by up to 0.4 eV and the anion's p down by up to 0.6 in the five where those were compared, while another choice of orbitals often changes a share by 10 to 60% of itself."}, "notes": ["Our DFT code projects the states on free atoms' orbitals, made orthogonal by Löwdin's method, and our own script averages over energy, so counts and shares are approximate.", "A shell's centre is the mean energy of the middle 80% of its filled states, over all its element's atoms, and its marks are the means around their 10% and 90% points. Its count includes its share of the bonds, so a formally empty shell has one too.", "What a shell has below the lowest energy that is counted, as in the 2s bands of N, O and F, is left out, so its count can be short.", "Energies are from the valence-band top, and states are counted down to −12 eV. A shell may have gaps between its marks, so its centre is a mean and needn't be a level. Weight in a distant band can pull a mark far out, and the centre too.", "The U lowers the filled states of the shell that it acts on and raises the empty ones, so these figures depend on its size.", "The shares of the highest filled and the lowest empty state are means over any states that are degenerate with them. Those within 0.3 eV can differ, since a flatter band nearby can outweigh that state.", "The rest of the states lies in shells that aren't named, such as most elements' outer s, or in no orbital, as between the atoms. Most metals' empty p shells aren't projected on, so their neighbours' counts and shares take in part of that weight.", "The empty d shell of Sr is projected on for the shares, and not for the counts.", "The d shell of Sr is wide enough to take in part of the neighbours' states, so its weight in the filled states can be too high.", "The remaining notes are on the crystal's structure and ground state.", "The gap in r²SCAN+U may be too narrow, but a U on Mo or W can also open a gap in a crystal that is really a metal.", "r²SCAN+U can choose the wrong magnetic order, or give one to a crystal that really has none.", "With a U, an order of the d orbitals can distort a crystal far more than it really does."], "caution": "The crystal's structure or ground state is in some doubt; see the notes after the results.", "structure": {"cell": {"a": 7.919, "b": 11.104, "c": 6.819, "beta": 125.48}, "sites": [["Sr", "2a", 0, 0, 0], ["Sr", "2b", 0, 0.5, 0], ["Sr", "4f", 0.25, 0.25, 0.5], ["Ti", "2c", 0, 0, 0.5], ["Ti", "4e", 0.25, 0.25, 0], ["Mo", "2d", 0, 0.5, 0.5], ["O", "4g", 0, 0.2405, 0], ["O", "4i", 0.2317, 0, 0.4801], ["O", "8j", 0.1159, 0.3739, 0.7519], ["O", "8j", 0.1356, 0.1261, 0.7519]], "relaxed_in": "r²SCAN+U (U = 1.4 eV on Ti and 2.7 eV on Mo)", "starting_structure": "a calculated one from the Alexandria database"}, "values": {"filled_shells": {"Ti 3d": {"electrons_per_atom": 1.9, "centre_eV": -4.54, "lower_mark_eV": -5.7, "upper_mark_eV": -2.6}, "Mo 4d": {"electrons_per_atom": 3.7, "centre_eV": -4.26, "lower_mark_eV": -6.3, "upper_mark_eV": -0.1}, "O 2p": {"electrons_per_atom": 5.1, "centre_eV": -3.63, "lower_mark_eV": -5.6, "upper_mark_eV": -1.9}}, "shares_within_0.3_eV_of_the_valence_band_top_percent": {"Mo 4d": 46, "O 2p": 39, "Ti 3d": 10, "Sr 4d": 3, "the rest": 2}, "shares_within_0.3_eV_of_the_conduction_band_bottom_percent": {"Ti 3d": 50, "Mo 4d": 38, "O 2p": 9, "Sr 4d": 2, "the rest": 1}, "shares_of_the_highest_filled_state_percent": {"Mo 4d": 48, "O 2p": 44, "Ti 3d": 4, "Sr 4d": 2, "the rest": 2}, "shares_of_the_lowest_empty_state_percent": {"Ti 3d": 56, "Mo 4d": 34, "O 2p": 5, "Sr 4d": 4}}, "ground_state": {"method": "r²SCAN+U", "program": "our DFT code", "energy_above_hull_meV_per_atom": 7, "magnetic_order": "antiferromagnetic"}, "notes_on_the_results": {"notes": ["The remaining notes are on the crystal's structure and ground state.", "The crystal's relaxation began in space group Im-3m with 20 atoms in the primitive cell, and didn't keep that symmetry.", "The electrons with a U may settle in several states, and this is the lowest that a search found in this cell."]}, "run_times": {"this_property": ["Our DFT code, r²SCAN+U single point with density of states, 2 runs (40 atoms, 75 k-points, 405-point k-mesh for the density of states, spin-polarised): 4.5 to 4.6 min each on 16 vCPUs (AMD EPYC).", "Of these, the runs added for the analysis of the shells (methods run: r²SCAN+U) used 72 vCPU-minutes.", "Of these, the runs added for the analysis of the band edges (methods run: r²SCAN+U) used 74 vCPU-minutes.", "A calculation may also rest on runs that weren't added for it."]}}